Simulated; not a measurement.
{"formula": "BaZnIn4", "space_group": "Cmcm", "property": "orbital make-up of the electronic states", "method": {"name": "r²SCAN, with Löwdin's projections of the states", "program": "our DFT code", "known_error": "In our tests on 61 crystals, our DFT code and VASP agreed within 0.05 eV on a centre and 1 point on a share nine times in ten, but another choice of orbitals often changes a share by 10 to 60% of itself, and typically moves a centre by 0.1 eV, or by 0.3 for an early metal's d and 0.7 for a metal's p."}, "notes": ["Our DFT code projects the states on free atoms' orbitals, made orthogonal by Löwdin's method, and our own script averages over energy, so counts and shares are approximate.", "A shell's centre is the mean energy of the middle 80% of its filled states, over all its element's atoms, and its marks are the means around their 10% and 90% points. Its count includes its share of the bonds, so a formally empty shell has one too.", "In our tests against measurement (in arXiv:1505.05245 and arXiv:2007.11150), r²SCAN put the d states of Zn and Cd 1.6 to 3.2 eV too high.", "Energies are from the Fermi level, and states are counted down to −17 eV. A shell may have gaps between its marks, so its centre is a mean and needn't be a level. Weight in a distant band can pull a mark far out, and the centre too.", "Densities of states are of both spins, and are converged to about 5%, except beside narrow peaks and in dips. Those at the Fermi level are averaged over about 0.1 eV, so beside a steep edge they take in its tail.", "The rest of the states lies in shells that aren't named, such as most elements' outer s, or in no orbital, as between the atoms. Most metals' empty p shells aren't projected on, so their neighbours' counts and shares take in part of that weight.", "The empty d shell of Ba is projected on for the shares, and not for the counts.", "The d shell of Ba is wide enough to take in part of the neighbours' states, so its weight at the Fermi level can be too high.", "These states are calculated without spin–orbit coupling, which would split Ba 5p and In 5p."], "values": {"filled_shells": {"Ba 5p": {"electrons_per_atom": 5.9, "centre_eV": -13.86, "lower_mark_eV": -14.0, "upper_mark_eV": -13.2}, "Zn 3d": {"electrons_per_atom": 10.0, "centre_eV": -7.78, "lower_mark_eV": -7.9, "upper_mark_eV": -7.6}, "In 5s": {"electrons_per_atom": 1.4, "centre_eV": -5.08, "lower_mark_eV": -8.2, "upper_mark_eV": -1.6}, "In 5p": {"electrons_per_atom": 2.2, "centre_eV": -2.84, "lower_mark_eV": -7.6, "upper_mark_eV": -0.6}}, "states_at_the_fermi_level_per_eV_per_atom": 0.38, "mean_states_per_eV_per_atom_in_ranges_from_the_fermi_level": {"−1.5 to 0 eV": 0.44, "−0.3 to 0 eV": 0.39, "0 to 0.3 eV": 0.36, "0 to 1.5 eV": 0.43}, "shares_at_the_fermi_level_percent": {"In 5p": 56, "Ba 5d": 18, "In 5s": 18, "the rest": 8}, "states_at_the_fermi_level_per_eV_per_atom_of_its_element": {"Ba 5d": 0.41, "Zn 3d": 0.009, "In 5s": 0.1, "In 5p": 0.32}}, "structure": {"cell": {"a": 4.743, "b": 18.068, "c": 7.567}, "sites": [["Ba", "4c", 0, 0.3814, 0.25], ["Zn", "4c", 0, 0.7275, 0.25], ["In", "4a", 0, 0, 0], ["In", "4c", 0, 0.5725, 0.25], ["In", "8f", 0, 0.1826, 0.0537]], "relaxed_in": "r²SCAN", "starting_structure": "a calculated one from the Alexandria database"}, "ground_state": {"method": "r²SCAN", "program": "our DFT code", "energy_above_hull_meV_per_atom": 93, "magnetic_order": "none"}, "notes_on_the_results": {"notes": ["Within 1.5 eV of the Fermi level the density of states, per eV and atom and averaged over about 0.1 eV, is highest (0.65) at the lower end of that range. Within 1.5 eV of the Fermi level it is lowest (0.34) at −0.45 eV."]}, "run_times": {"this_property": ["Our DFT code, r²SCAN single point with density of states, 2 runs (12 atoms, 320 k-points, 1,764-point k-mesh for the density of states): 66 to 74 s each on 16 vCPUs (Intel Xeon).", "Of these, the runs added for the analysis of the shells (methods run: r²SCAN) used 20 vCPU-minutes.", "Of these, the runs added for the analysis of the Fermi level (methods run: r²SCAN) used 18 vCPU-minutes.", "A calculation may also rest on runs that weren't added for it."]}}